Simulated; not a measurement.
{"formula": "C13H10CdFNO5", "space_group": "P-1", "property": "Bader charges", "method": {"name": "r²SCAN+rVV10, with Bader's analysis of the density", "program": "our DFT code", "known_error": "In our tests on over 100 crystals, our DFT code's and VASP's mean charges of an element differed by 0.01 e in the median, and by about 0.3 e at most, in perchlorates, where our DFT code's match a calculation with all the electrons."}, "notes": ["Sites are numbered by element in the order of the structure's list, and are given only where an element's atoms differ by 0.05 e or more.", "A Bader charge is not an oxidation state: in a salt it's usually smaller, and in an alloy it also counts how the atoms share the space.", "Our own script averages the atoms' charges, and gives any maximum of the density on a bond between two like atoms of a non-metal or metalloid to those atoms.", "The remaining notes are on the crystal's structure and ground state.", "The gap in r²SCAN+rVV10 is typically 20 to 30% too narrow, by our tests."], "values": {"mean_charges_e": {"N": -1.34, "H": 0.21, "Cd": 1.36, "C": 0.38, "O": -1.25, "F": -0.7}, "charges_of_unlike_sites_e": {"H1": 0.09, "H2": 0.12, "H3": 0.07, "H4": 0.64, "H5": 0.05, "H6": 0.11, "H7": 0.63, "H8": 0.13, "H9": 0.09, "H10": 0.13, "C1": 0.0, "C2": 0.55, "C3": 0.51, "C4": -0.01, "C5": 0.0, "C6": -0.02, "C7": -0.02, "C8": 1.69, "C9": -0.01, "C10": 1.7, "C11": 0.01, "C12": 0.45, "C13": 0.02}, "mean_basin_volumes_Å3": {"N": 13.1, "H": 5.4, "Cd": 15.1, "C": 9.3, "O": 16.2, "F": 16.1}}, "structure": {"cell": {"a": 7.844, "b": 8.059, "c": 10.848, "alpha": 84.07, "beta": 72.27, "gamma": 75.67}, "sites": [["N", "2i", 0.1229, 0.1082, 0.123], ["H", "2i", 0.036, 0.7614, 0.3088], ["H", "2i", 0.0524, 0.7191, 0.9623], ["H", "2i", 0.0598, 0.6067, 0.6696], ["H", "2i", 0.0748, 0.5122, 0.1356], ["H", "2i", 0.102, 0.8285, 0.4942], ["H", "2i", 0.2652, 0.1329, 0.7415], ["H", "2i", 0.2612, 0.5701, 0.0816], ["H", "2i", 0.282, 0.922, 0.2132], ["H", "2i", 0.4041, 0.9112, 0.4075], ["H", "2i", 0.3845, 0.4464, 0.3238], ["Cd", "2i", 0.3535, 0.2352, 0.0087], ["C", "2i", 0.0104, 0.8767, 0.2502], ["C", "2i", 0.0384, 0.8344, 0.9019], ["C", "2i", 0.1476, 0.9656, 0.1977], ["C", "2i", 0.156, 0.0653, 0.7777], ["C", "2i", 0.1806, 0.9189, 0.856], ["C", "2i", 0.1905, 0.6432, 0.632], ["C", "2i", 0.2146, 0.7674, 0.5334], ["C", "2i", 0.3135, 0.437, 0.7928], ["C", "2i", 0.3351, 0.5657, 0.6833], ["C", "2i", 0.3487, 0.8598, 0.8991], ["C", "2i", 0.382, 0.8153, 0.4848], ["C", "2i", 0.4775, 0.2646, 0.4623], ["C", "2i", 0.5036, 0.6121, 0.6358], ["O", "2i", 0.1557, 0.4208, 0.8606], ["O", "2i", 0.2062, 0.4786, 0.1309], ["O", "2i", 0.3763, 0.7168, 0.9572], ["O", "2i", 0.4571, 0.9602, 0.8795], ["O", "2i", 0.4595, 0.3491, 0.8154], ["F", "2i", 0.3129, 0.2212, 0.5094]], "relaxed_in": "r²SCAN+rVV10", "starting_structure": "a measured one from the Crystallography Open Database"}, "ground_state": {"method": "r²SCAN+rVV10", "program": "our DFT code", "energy_above_hull_meV_per_atom": 209, "magnetic_order": "none"}, "notes_on_the_results": {"notes": ["The basins leave out 5% of the cell, where the density is under 0.001 electrons per bohr³.", "The remaining notes are on the crystal's structure and ground state.", "Its volume ends 7% smaller than in the measured structure from which it began. The calculation leaves out thermal and zero-point expansion."]}, "run_times": {"this_property": ["Our DFT code, r²SCAN+rVV10 single point with Bader charges (62 atoms, 75 k-points): 54 s on 16 vCPUs (AMD EPYC)."]}}